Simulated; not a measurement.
{"material": "amorphous Ti₅₄Bi₄₆ oxide", "nominal_atomic_percent": {"Bi": 16.61, "O": 63.9, "Ti": 19.49}, "how_its_cells_were_made": "The learned potential PET-MAD-S 1.6 cooled 6 melts of about 97 atoms (starting temperature 3300 to 4100 K) at 72 to 89 K/ps, with its pressure corrected to DFT's, to 45% of their starting temperature, and then to 300 K in a few ps. VASP, in r²SCAN+rVV10 without spin, then relaxed each glass's atoms and volume at 0 K. Springs kept the hot anions from pairing. So fast a quench leaves more disorder than a real glass has, and the composition may really crystallise or unmix.", "cells": 6, "density": {"method": "The volume that VASP's r²SCAN+rVV10 gave after the learned potential's quench.", "known_error": "It was 4% from the measured density (root mean square) in 45 oxide glasses and dense films.", "g_per_cm3": 6.44}, "thermal_conductivity": {"method": "Calculated by the harmonic theory of Allen and Feldman, in r²SCAN+rVV10 without spin, by our plane-wave PAW DFT code. That relaxed each cell's atoms again at its volume, to 0.003 eV/Å, and found its force constants by perturbation theory, at 500 eV and Γ. They were interpolated to 4×4×4 wavevectors, with the long-ranged forces of the Born charges. A mode's diffusivity sums its couplings to the others by the heat flux, and we gave that sum's delta function a Gaussian's standard deviation of 1 to 1.1 meV, which is four spacings of the lower half of the modes. The modes have Bose–Einstein statistics, and the structure is frozen at every temperature. Anharmonicity, the long free paths of sound waves, any electrons' heat and a film's interfaces are left out.", "known_error": "It usually reads low, and it failed its check on films. For about 55 bulk oxide glasses at room temperature, it gave a median 0.8 of the measured value, and 0.65 to 1.1 for eight in ten. About a quarter of those were measured as diffusivities, which we multiplied by our own heat capacities. For 19 oxide and nitride films the median was 0.8 too, but that range was 0.5 to 1.6, and it predicted the changes between one laboratory's films no better than assuming none. In–Zn and In–Ga–Zn oxides read 0.45 to 0.75, and no oxide of Hf or Zr could be checked. Other temperatures are nearly unchecked, and the cold values can be much lower still, as Si₃N₄'s was at 100 K.", "numerical_tests": "In tests on three to fourteen oxide cells each, other k-points, a higher cutoff or HSE06 moved the value at 300 K by under 2%. Twice the atoms moved Al₂O₃'s by 2%, and SiO₂'s by −1 ± 8%. VASP's force constants, with our own sum, agreed within 3% in two cells.", "cautions": ["Some of these results are doubtful; see the notes after them."], "at_300_k_w_per_m_k": 0.736, "its_standard_error_over_the_cells": 0.02, "by_cell_at_300_k_w_per_m_k": {"1": 0.772, "2": 0.755, "3": 0.792, "4": 0.763, "5": 0.625, "6": 0.708}, "thermal_diffusivity_at_300_k_mm2_per_s": 0.318, "by_temperature_w_per_m_k": {"100 K": 0.343, "150 K": 0.491, "200 K": 0.601, "250 K": 0.68, "300 K": 0.736, "400 K": 0.806, "500 K": 0.845, "600 K": 0.869}, "notes_on_the_results": {"cautions": ["In cells 1 and 2, some interpolated modes away from Γ are imaginary, and are left out."]}}, "minimum_thermal_conductivity": {"method": "Cahill and Pohl's formula, for comparison, with the speeds of sound from Voigt's averages of VASP's r²SCAN+rVV10 elastic constants. For those a learned potential proposed how the ions follow a strain.", "known_error": "For about 75 oxides and nitrides, the value at 300 K was a median 1.0 times the measured one, and 0.7 to 1.6 for eight in ten. Such cells' Young's moduli average about a fifth under the measured ones, so the speeds are probably a tenth low.", "longitudinal_and_transverse_speeds_km_per_s": [4.1, 2.16], "at_300_k_w_per_m_k": 0.75, "at_high_temperature_w_per_m_k": 0.81}, "thermodynamics": {"method": "Our harmonic sums over the same r²SCAN+rVV10 modes of our DFT code, at constant volume.", "known_error": "They weren't checked against measurements. They leave out anharmonicity, expansion, the glass transition and the configurational entropy.", "heat_capacity_j_per_g_k": {"100 K": 0.163, "150 K": 0.235, "200 K": 0.29, "250 K": 0.33, "300 K": 0.359, "400 K": 0.395, "500 K": 0.416, "600 K": 0.429}, "vibrational_entropy_at_300_k_j_per_k_and_mole_of_atoms": 22.4, "zero_point_energy_mev_per_atom": 63.4}, "vibrations": {"method": "Our sums over the same harmonic r²SCAN+rVV10 modes and Allen–Feldman diffusivities of our DFT code, with the cells pooled. A participation ratio is 1 where all atoms share a mode's energy equally.", "known_error": "They weren't checked against measurements. In four cells of various glasses, VASP's wavenumbers agreed within about 5 cm⁻¹ (root mean square). So small a cell describes the lowest band poorly, and overstates a localised mode's participation ratio.", "columns": ["per cent of the modes", "their mean diffusivity in mm²/s", "per cent of the conductivity at 300 K", "their mean participation ratio at Γ", "per cent of the infrared intensity at Γ, by the Born charges of every cell"], "by_wavenumber_per_cm": {"0 to 50": [3.8, 0.479, 7.4, 0.14, 0.3], "50 to 100": [10.8, 0.271, 11.6, 0.17, 1.7], "100 to 150": [8.5, 0.305, 10.1, 0.35, 4.2], "150 to 200": [8.3, 0.339, 10.7, 0.42, 4.1], "200 to 250": [8.7, 0.35, 11.2, 0.4, 6.3], "250 to 300": [8.2, 0.344, 9.8, 0.41, 7.4], "300 to 350": [7.4, 0.333, 8.2, 0.39, 8.9], "350 to 400": [7.5, 0.307, 7.2, 0.37, 9.7], "400 to 450": [6.8, 0.276, 5.5, 0.32, 9.1], "450 to 500": [6.3, 0.264, 4.4, 0.29, 10.7], "500 to 550": [5.4, 0.294, 3.9, 0.29, 12.0], "550 to 600": [4.3, 0.324, 3.1, 0.28, 6.5], "600 to 650": [4.0, 0.336, 2.7, 0.29, 7.5], "650 to 700": [2.7, 0.342, 1.6, 0.27, 4.1], "700 to 750": [2.3, 0.324, 1.2, 0.24, 2.5], "750 to 800": [2.3, 0.23, 0.8, 0.19, 2.1], "800 to 850": [1.8, 0.175, 0.4, 0.12, 1.8], "850 to 900": [0.9, 0.098, 0.1, 0.07, 1.0], "900 to 950": [0.1, 0.076, 0.0, 0.03, 0.1]}}, "dielectric_response": {"method": "Perturbation theory in r²SCAN+rVV10 by our DFT code, on a shifted 2×2×2 mesh, with the ions' part from the harmonic modes at Γ. One soft mode can dominate that part in a cell, so these are medians over every cell.", "known_error": "These weren't themselves checked against measurements. In 356 oxide cells both constants were a median 2% above those of a method in VASP, whose static constant erred by about 25% against measured oxides. That one was 1.6 to 1.8 times too high for five of nine films with much La or Zr, and only 0.4 to 0.6 of the four highest measured constants, those of Nb₂O₅, SrTa₂O₆, LaLuO₃ and a bismuth borate.", "electronic_dielectric_constant": 5.5, "static_dielectric_constant": 32.3, "mean_born_charges_e": {"Bi": 4.41, "O": -2.71, "Ti": 5.09}}, "run_times": ["r²SCAN+rVV10 relaxation, perturbation theory with a field and Allen–Feldman sums in our DFT code, 6 runs (97 atoms): 547 to 738 s each on 16 vCPUs (AMD EPYC)."]}